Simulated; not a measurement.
{"formula": "Ba4SbAsO", "space_group": "Cmcm", "property": "Mössbauer parameters", "of": {"nucleus": "121Sb"}, "method": {"name": "r²SCAN+rVV10", "program": "dft", "known_error": "In our tests its isomer shifts missed 16 measured ones by 0.5 mm/s on average, and its quadrupole couplings missed 83 measured ones of various elements, three of them Sb's, by 10% in the median."}, "notes": ["The parameters are for atoms at rest. Velocities are for the γ ray of 37.13 keV. The coupling is eQVzz, for the ground level's tabulated quadrupole moment Q of −543 mb (Stone, IAEA, INDC(NDS)-0833, 2021).", "The isomer shift is against InSb, from the density at the nucleus by a straight line that is fitted to the measured shifts of 16 sites. In our tests that line put InSb itself at +0.47 mm/s, and not at zero. How well it ranks similar crystals hasn't been tested.", "Spin–orbit coupling is left out, which can move the gradients at and beside Sb. In our tests it moved some heavy elements' by next to nothing, and Bi's in Bi₂Se₃ by over half.", "The remaining notes are on the crystal's structure and ground state.", "Without spin–orbit coupling, a narrow gap in r²SCAN+rVV10 of a compound of Sb, Te, Hg or Tl can be too wide as well as too narrow.", "With spin–orbit coupling a gap in r²SCAN+rVV10 is usually too narrow, so it needn't be nearer the real one than the gap without."], "structure": {"cell": {"a": 7.315, "b": 17.882, "c": 7.348}, "sites": [["Ba", "4c", 0, 0.0669, 0.25], ["Ba", "4c", 0, 0.4161, 0.25], ["Ba", "8d", 0.25, 0.25, 0], ["Sb", "4c", 0, 0.6104, 0.25], ["As", "4c", 0, 0.8834, 0.25], ["O", "4c", 0, 0.2621, 0.25]], "relaxed_in": "r²SCAN+rVV10", "starting_structure": "a calculated one from the Alexandria database"}, "values": {"sites": {"Sb": {"isomer_shift_mm_per_s": 1.31, "quadrupole_coupling_mm_per_s": 2.66, "Vzz_1e21_V_per_m2": -6.08, "asymmetry": 0.66, "Vzz_axis": "along b (towards a neighbouring Ba)"}}}, "ground_state": {"method": "r²SCAN+rVV10", "program": "dft", "energy_above_hull_meV_per_atom": 14, "magnetic_order": "none"}, "notes_on_the_results": {"notes": ["By Löwdin's projections, Sb's valence shell holds 1.52 s and 4.01 p electrons, of which the p orbital along the axis of Vzz holds 1.36 electrons, and the two across it 1.33 each on average. These counts move charge from anions to cations, so they compare only between sites with like neighbours, and to about 0.03 electron. In our tests an imbalance of under 0.2 electron followed the gradient poorly. In a few test crystals an s electron was worth about −19 mm/s of shift, and a p electron +1.", "The remaining notes are on the crystal's structure and ground state.", "The crystal lies 14 meV per atom above another structure of this formula, one from OQMD in space group I4mm."]}, "run_times": {"this_property": ["r²SCAN+rVV10 single point with electric field gradients (14 atoms, 90 k-points): 29 s on 4 vCPUs (AMD EPYC).", "r²SCAN+rVV10 single point (14 atoms, 90 k-points): 40 s on 4 vCPUs (AMD EPYC).", "Together these used 4.6 vCPU-minutes."]}}